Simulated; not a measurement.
{"formula": "NiSbS", "space_group": "P2_13", "property": "orbital make-up of the electronic states", "method": {"name": "r²SCAN, with Löwdin's projections of the states", "program": "our DFT code", "known_error": "In our tests on 61 crystals, our DFT code and VASP agreed within 0.05 eV on a centre and 1 point on a share nine times in ten, but another choice of orbitals often changes a share by 10 to 60% of itself, and typically moves a centre by 0.1 eV, or by 0.3 for an early metal's d and 0.7 for a metal's p."}, "notes": ["Our DFT code projects the states on free atoms' orbitals, made orthogonal by Löwdin's method, and our own script averages over energy, so counts and shares are approximate.", "A shell's centre is the mean energy of the middle 80% of its filled states, over all its element's atoms, and its marks are the means around their 10% and 90% points. Its count includes its share of the bonds, so a formally empty shell has one too.", "Energies are from the Fermi level, and states are counted down to −12 eV, or −17 for Sb 5s, Sb 5p and S 3p. A shell may have gaps between its marks, so its centre is a mean and needn't be a level. Weight in a distant band can pull a mark far out, and the centre too.", "Densities of states are of both spins, and are converged to about 5%, except beside narrow peaks and in dips. Those at the Fermi level are averaged over about 0.1 eV, so beside a steep edge they take in its tail.", "The rest of the states lies in shells that aren't named, such as most elements' outer s, or in no orbital, as between the atoms. Most metals' empty p shells aren't projected on, so their neighbours' counts and shares take in part of that weight.", "These states are calculated without spin–orbit coupling, which would split Sb 5p."], "structure": {"cell": {"a": 5.933}, "sites": [["Ni", "4a", 0.267, 0.267, 0.267], ["Sb", "4a", 0.6226, 0.6226, 0.6226], ["S", "4a", 0.8689, 0.8689, 0.8689]], "relaxed_in": "r²SCAN", "starting_structure": "a measured one from the Crystallography Open Database"}, "values": {"filled_shells": {"Ni 3d": {"electrons_per_atom": 8.8, "centre_eV": -2.34, "lower_mark_eV": -4.1, "upper_mark_eV": -1.2}, "Sb 5s": {"electrons_per_atom": 1.8, "centre_eV": -9.47, "lower_mark_eV": -12.1, "upper_mark_eV": -3.8}, "Sb 5p": {"electrons_per_atom": 3.0, "centre_eV": -4.04, "lower_mark_eV": null, "upper_mark_eV": -1.5}, "S 3p": {"electrons_per_atom": 4.6, "centre_eV": -4.51, "lower_mark_eV": -7.3, "upper_mark_eV": -1.6}}, "states_at_the_fermi_level_per_eV_per_atom": 0.4, "mean_states_per_eV_per_atom_in_ranges_from_the_fermi_level": {"−1.5 to 0 eV": 0.37, "−0.3 to 0 eV": 0.73, "0 to 0.3 eV": 0.25, "0 to 1.5 eV": 0.42}, "shares_at_the_fermi_level_percent": {"Ni 3d": 54, "S 3p": 21, "Sb 5p": 13, "Sb 5s": 7, "the rest": 5}, "states_at_the_fermi_level_per_eV_per_atom_of_its_element": {"Ni 3d": 0.65, "Sb 5s": 0.084, "Sb 5p": 0.16, "S 3p": 0.26}}, "ground_state": {"method": "r²SCAN", "program": "our DFT code", "energy_above_hull_meV_per_atom": 0, "magnetic_order": "none"}, "notes_on_the_results": {"notes": ["Part of Sb 5p lies far down, among the s bands, which pull its lower mark down to −9.1 eV, so that isn't given as a value.", "Within 1.5 eV of the Fermi level the density of states, per eV and atom and averaged over about 0.1 eV, is highest (1.05) at the lower end of that range. Unaveraged, it is under 0.002, as in a gap or a very light band, from about −1.01 to −0.66 eV."]}, "run_times": {"this_property": ["Our DFT code, r²SCAN single point with density of states (12 atoms, 6×6×6 k-mesh, 11×11×11 k-mesh for the density of states): 30 s on 16 vCPUs (Intel Xeon)."]}}